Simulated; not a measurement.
{"formula": "Cu2SnS3", "space_group": "Fdd2", "property": "Mössbauer parameters", "of": {"nucleus": "119Sn"}, "method": {"name": "r²SCAN", "program": "dft", "known_error": "In our tests its isomer shifts missed 27 measured ones by 0.12 mm/s on average, and its splittings were typically a quarter off, and too large for tin(II)."}, "notes": ["The parameters are for atoms at rest. Velocities are for the γ ray of 23.87 keV. The splitting has the sign of eQVzz, for the excited level's tabulated quadrupole moment Q of −132 mb (Stone, IAEA, INDC(NDS)-0833, 2021).", "The isomer shift is against CaSnO₃ or SnO₂, from the density at the nucleus by a straight line that is fitted to the measured shifts of 27 sites. How well it ranks similar crystals hasn't been tested.", "Spin–orbit coupling is left out, which can move the gradients at and beside Sn. In our tests it moved some heavy elements' by next to nothing, and Bi's in Bi₂Se₃ by over half.", "The remaining notes are on the crystal's structure and ground state.", "r²SCAN puts Cu's and Ag's filled d levels too high, so such a compound's gap is typically 0.6 to 1.1 eV too narrow, and can close."], "structure": {"cell": {"a": 7.661, "b": 23.008, "c": 10.879}, "sites": [["Cu", "8a", 0, 0, 0], ["Cu", "8a", 0, 0, 0.4944], ["Cu", "16b", 0.0063, 0.1666, 0.4924], ["Sn", "16b", 0.0166, 0.3289, 0.4946], ["S", "16b", 0.0023, 0.2548, 0.8626], ["S", "16b", 0.0107, 0.0795, 0.8681], ["S", "16b", 0.0157, 0.4168, 0.8791]], "relaxed_in": "r²SCAN", "starting_structure": "a calculated one from the Alexandria database"}, "values": {"sites": {"Sn": {"isomer_shift_mm_per_s": 1.8, "quadrupole_splitting_mm_per_s": 1.0, "Vzz_1e21_V_per_m2": -11.3, "asymmetry": 0.64, "Vzz_axis": "at 31° to its shortest bond (to S)"}}}, "ground_state": {"method": "r²SCAN", "program": "dft", "energy_above_hull_meV_per_atom": 21, "magnetic_order": "none"}, "notes_on_the_results": {"notes": ["By Löwdin's projections, Sn's valence shell holds 1.29 s and 1.95 p electrons, of which the p orbital along the axis of Vzz holds 0.67 electrons, and the two across it 0.64 each on average. These counts move charge from anions to cations, so they compare only between sites with like neighbours, and to about 0.03 electron. In our tests an imbalance of under 0.2 electron followed the gradient poorly. In a few test crystals an s electron was worth about +3.6 mm/s of shift, and a p electron −0.4."]}, "run_times": {"this_property": ["r²SCAN single point with electric field gradients, 2 runs (24 atoms): 34 s (189 k-points) and 63 s (384 k-points) on 16 vCPUs (AMD EPYC).", "r²SCAN single point (24 atoms, 189 k-points): 52 s on 16 vCPUs (AMD EPYC).", "Together these used 40 vCPU-minutes."]}}